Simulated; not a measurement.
{"title": "the first reaction of Cl₂ near the Si–Si dimer bond of (*Si)₂(*SiCl)SiCl, on Si(100)-(2×1), with one Cl on each dimer atom", "sort": "an etchant's first reaction at a bond", "process": "chemical etching, by neutral molecules or atoms in a vacuum, with no ions, light or solvent", "equation": "the surface + Cl₂(g) → Cl (held as an anion, with a Bader charge of -0.6, near the surface but with no covalent bond to it) + Cl (on the site's own Si49 and its neighbour Si52), with the surface's Si49–Si52 (the named bond) parted", "notation": "A star marks an atom that is bound to the rest of the solid, a dot a dangling bond, and (g) one molecule or atom in the gas.", "surface": "Si(100)-(2×1), with one Cl on each dimer atom.", "molecules": ["Cl₂, chlorine"], "method": {"slab": "The slab was cut from the bulk crystal, with 7 atomic layers and an H-capped back. The lowest 2 layers and their H are held. For this record DFT relaxed all but the 32 held atoms of the slab's 80 (Si₅₆H₁₆Cl₈), in a periodic cell of 10.87 by 10.87 Å at 90° (1.18 nm²) that is 30 Å high.", "dft": "Plane-wave PAW DFT, with a cutoff of 510 eV (around which the plane waves fade out), a 2×2 mesh of k-points shifted from Γ by 0.5 and 0.5 of a step, Gaussian smearing of 0.01 eV and a dipole correction. Each gas is one molecule in a box, at the same cutoff. Structures were converged on r²SCAN+rVV10's own forces, to 0.03 eV/Å unless a doubt says otherwise, by our optimiser, in which a learned potential only chooses the next point. Each energy is then a single point with a search for lower electronic states, magnetic ones included. The values in HSE06-D3(BJ), rev-vdW-DF2 and RPBE are such single points on r²SCAN+rVV10's structures, and not those methods' own minima or saddles. RPBE has no dispersion term, so can put a state that dispersion binds, as it does a large adsorbed molecule, far too high.", "search": "Paths were searched with the potential PET-MAD (PET-MAD-S 1.6, learned from r²SCAN without spin), with D3(BJ) added. From 3 choices of reacting atoms it relaxed 109 poses with the bonds half made, tried to climb from 17 of them to saddles, and drove the bonds from 10 other starts, and found 11 paths, repeats included. The choices were of these sorts: end on; side on. 3 of the lowest paths were then tried in DFT. The record gives one that runs downhill from the gas if there is one, and otherwise the lowest, preferring those without side reactions. Each saddle has a negative curvature in DFT, and was followed down on both sides. A lower path, or another reaction altogether, may exist. Any barrier between the gas and the path's start wasn't searched for in DFT. Beside those counts, a second search from 34 new starts, with another learned potential, offered DFT no further path. Paths that begin after some other reaction were refused.", "clusters": "A value “on a cluster” is the slab's in HSE06-D3(BJ), plus the named method's less HSE06-D3(BJ)'s on H12Cl4Si9, which is cut from each structure around the reacting atoms, with H on its 12 cut bonds. A gas is its own cluster. Those runs are the DFT code's, all-electron and scalar-relativistic, with the functionals in x2c-TZVPPall with added diffuse functions, and with no counterpoise correction. Whatever the cluster leaves out, such as most of a molecule's binding by dispersion, stays the hybrid's. As a test of the cut, the change from r²SCAN+rVV10 to HSE06-D3(BJ) in the barrier differs by 0.00 eV between cluster and slab, or 1% of that value.", "zero_point_terms": "They are harmonic, from the vibrations of 7 atoms at and around the reacting bonds, with all the others held.", "warnings": "The optimiser's points go through the program's interface for dynamics, which can warn of a trajectory's energy whenever the search jumps to an unrelated structure. A real change of electronic state at a given structure shows against its single point, and is then listed as a doubt."}, "known_errors": ["Where 17 saddles from the same search were set against experiments, mostly for small molecules on silicon and metals, r²SCAN+rVV10's energy from the gas was off by 0.38 eV on average (70% of their mean size), and too low in 16. Against seven measured activation energies of eliminations from silanes, halodisilanes and germanes in the gas, r²SCAN+rVV10 with zero-point terms was off by 0.18 eV on average (8%), and missed our mark on the changes between like reactions (0.28 eV off, or about 100% of their mean size). On those molecules ωB97M-V (7%) and CCSD(T) (5%) met our marks. The highest step of one atom's removal didn't predict the measured activation energies of eight whole etches of Si and SiO₂, and missed our mark. Three of those, all by halogens or their atoms, had a stage for which no path to a stable product was found, and the other five were off by 0.8 eV on average (about 80%).", "In a random 44 steps with a whole barrier, a harder search from another seed moved that by a mean 0.04 eV (3%), and lowered no highest saddle by over 0.05 eV, but in two it found only a barrier 0.3 or 0.5 eV (5 or 48%) higher. Of eight with a partial or stray path, it lowered one by 1.05 eV (75% of those barriers' mean). Of 11 with no barrier, it gave a saddle in one. ", "Energies are electronic ones, extrapolated to no smearing, with no zero-point, thermal or entropy terms and no spin–orbit coupling. They hold for this slab and coverage, and the slab's size wasn't varied for this case.", "Only this bond was searched, so the etchant may react more easily at another. "], "doubts": ["Some of these results are doubtful; see the notes after them."], "reacting_bonds": {"mechanism_searched": "A search for the cleavage of just this bond found no path from the whole etchant and surface. So this one asked only for one Cl–Cl bond's parting beside it, and the equation tells what followed.", "how_the_search_began": "end on", "bonds_to_break": ["Cl81–Cl82"], "pairs_that_the_search_drew_together": ["Si49–Cl81"]}, "outcome": "One saddle was found on the path.", "values": [{"quantity": "barrier", "definition": "The energy of the saddle less that of the path's start.", "eV": {"r²SCAN+rVV10": 0.64, "HSE06-D3(BJ)": 0.79, "rev-vdW-DF2": 0.55, "RPBE": 1.17, "ωB97M-V on a cluster": 0.98}, "agreement": "The slab's 3 methods with dispersion span 0.24 eV, or 38% of r²SCAN+rVV10's value.", "zero_point_term_to_add_eV": {"r²SCAN+rVV10": -0.01}}, {"quantity": "saddle's energy from the gas", "definition": "The energy of the saddle less that of the reactants apart. It's negative where the saddle lies below the gas's level.", "eV": {"r²SCAN+rVV10": 0.46, "HSE06-D3(BJ)": 0.6, "rev-vdW-DF2": 0.4, "RPBE": 1.29, "ωB97M-V on a cluster": 0.8}, "agreement": "The slab's 3 methods with dispersion agree on the sign, and span 0.20 eV, or 43% of r²SCAN+rVV10's value. RPBE, without dispersion, has the same sign as r²SCAN+rVV10.", "zero_point_term_to_add_eV": {"r²SCAN+rVV10": 0.0}}, {"quantity": "reverse barrier", "definition": "The energy of the saddle less that of the path's end.", "eV": {"r²SCAN+rVV10": 0.73, "HSE06-D3(BJ)": 0.64, "rev-vdW-DF2": 0.61, "RPBE": 0.49, "ωB97M-V on a cluster": 0.73}, "agreement": "The slab's 3 methods with dispersion span 0.12 eV, or 16% of r²SCAN+rVV10's value.", "zero_point_term_to_add_eV": {"r²SCAN+rVV10": -0.03}}, {"quantity": "largest rise", "definition": "Each method's own largest rise from one state to a later one, between the reactants and the products, among the states that it calculated. In r²SCAN+rVV10 it's from the path's start to the saddle.", "eV": {"r²SCAN+rVV10": 0.64, "HSE06-D3(BJ)": 0.79, "rev-vdW-DF2": 0.55, "RPBE": 1.29, "ωB97M-V on a cluster": 0.98}, "agreement": "The slab's 3 methods with dispersion span 0.24 eV, or 38% of r²SCAN+rVV10's value.", "zero_point_term_to_add_eV": {"r²SCAN+rVV10": -0.01}}, {"quantity": "adsorption energy", "definition": "The energy of the path's start less that of the reactants apart. It's negative where the gas binds, before it reacts. Only places near the reacting sites were searched.", "eV": {"r²SCAN+rVV10": -0.18, "HSE06-D3(BJ)": -0.19, "rev-vdW-DF2": -0.16, "RPBE": 0.12, "ωB97M-V on a cluster": -0.18}, "agreement": "The slab's 3 methods with dispersion agree on the sign, and span 0.03 eV, or 17% of r²SCAN+rVV10's value. RPBE, without dispersion, has the opposite sign to r²SCAN+rVV10.", "zero_point_term_to_add_eV": {"r²SCAN+rVV10": 0.01}}, {"quantity": "reaction energy", "definition": "The energy of the path's end less that of the reactants apart. It's negative where the step releases energy. The product is the minimum in which this path ends, and may not be the lowest.", "eV": {"r²SCAN+rVV10": -0.27, "HSE06-D3(BJ)": -0.04, "rev-vdW-DF2": -0.22, "RPBE": 0.79, "ωB97M-V on a cluster": 0.08}, "agreement": "The slab's 3 methods with dispersion agree on the sign, and span 0.23 eV, or 85% of r²SCAN+rVV10's value. RPBE, without dispersion, has the opposite sign to r²SCAN+rVV10. ωB97M-V on a cluster has the opposite sign to r²SCAN+rVV10.", "zero_point_term_to_add_eV": {"r²SCAN+rVV10": 0.03}}], "rate_constants": {"about": "log₁₀ of rates in s⁻¹ over one saddle at one site, by harmonic transition-state theory. Each takes its method's energies, and r²SCAN+rVV10's quantum vibrations of the atoms that the zero-point terms cover, with those under 50 cm⁻¹ raised to that. The spread is that of the methods with dispersion. It isn't the whole error, since tunnelling, other paths, anharmonic motion and the other atoms' entropy are left out. None is given where a barrier is too low for the theory, or from a molecule that the method binds by under 3kT. They haven't been checked against measurements, and aren't rates of growth or etching.", "tables": [{"of": "From the gas over the saddle. It's for a free site and an ideal gas at 1 Torr, and holds while adsorbed molecules mostly desorb again. None is given where they would mostly fill the site.", "rates": [{"celsius": 25, "log10_per_second": {"r²SCAN+rVV10": -6.1, "HSE06-D3(BJ)": -8.3, "rev-vdW-DF2": -5.0, "RPBE": -20.0, "ωB97M-V on a cluster": -11.8}, "spread_in_decades": 6.8}, {"celsius": 250, "log10_per_second": {"r²SCAN+rVV10": -2.4, "HSE06-D3(BJ)": -3.7, "rev-vdW-DF2": -1.8, "RPBE": -10.3, "ωB97M-V on a cluster": -5.7}, "spread_in_decades": 3.9}, {"celsius": 600, "log10_per_second": {"r²SCAN+rVV10": -0.3, "HSE06-D3(BJ)": -1.1, "rev-vdW-DF2": 0.1, "RPBE": -5.1, "ωB97M-V on a cluster": -2.3}, "spread_in_decades": 2.4}]}, {"of": "From the path's start over the saddle. The molecule can desorb instead, so this doesn't rank gases by how readily they react.", "rates": [{"celsius": 25, "log10_per_second": {"r²SCAN+rVV10": 0.8, "HSE06-D3(BJ)": -1.7, "rev-vdW-DF2": 2.3, "RPBE": null, "ωB97M-V on a cluster": -4.9}, "spread_in_decades": 7.2}, {"celsius": 250, "log10_per_second": {"r²SCAN+rVV10": 5.4, "HSE06-D3(BJ)": 4.0, "rev-vdW-DF2": 6.2, "RPBE": null, "ωB97M-V on a cluster": 2.1}, "spread_in_decades": 4.1}]}, {"of": "Backwards from the path's end over the saddle.", "rates": [{"celsius": 25, "log10_per_second": {"r²SCAN+rVV10": 0.7, "HSE06-D3(BJ)": 2.2, "rev-vdW-DF2": 2.7, "RPBE": 4.7, "ωB97M-V on a cluster": 0.8}, "spread_in_decades": 2.0}, {"celsius": 250, "log10_per_second": {"r²SCAN+rVV10": 5.9, "HSE06-D3(BJ)": 6.8, "rev-vdW-DF2": 7.1, "RPBE": 8.2, "ωB97M-V on a cluster": 6.0}, "spread_in_decades": 1.2}, {"celsius": 600, "log10_per_second": {"r²SCAN+rVV10": 8.7, "HSE06-D3(BJ)": 9.2, "rev-vdW-DF2": 9.4, "RPBE": 10.1, "ωB97M-V on a cluster": 8.7}, "spread_in_decades": 0.7}]}]}, "states": {"about": "All of these are r²SCAN+rVV10's, unless a key names another method. An atom's number is its place in the cell, and a bonded neighbour is any atom within about 1.3 times the sum of the covalent radii, which at a saddle can be a mere contact. Energies count from the surface before the step, with any arriving gas far away. An imaginary wavenumber is from DFT's curvature along a direction that the optimiser's model gave, so its size is a lower limit. Bader's charges are left out where their basins were doubtful, and on a slab with covalent bonds between like atoms, where their signs can mislead. Löwdin's are on another scale, and are too positive by the electrons that their orbitals miss, as their mean shows. A slab's gap and edges are those of the whole thin slab at its k-points, surface states and underside included, so they aren't the material's own. Those points omit Γ, so they can overstate even the slab's gap, and serve only to compare states. Where a molecule has no bound empty level, its LUMO is a state of its box. The dipole is the whole cell's, and is positive where its positive end is on top.", "in_order": [{"state": "the surface before the step", "is": "a minimum", "bonded_neighbours_Å": {"Si49": "Cl73 2.06, Si48 2.36, Si41 2.36, Si52 2.42"}, "loewdin_charges_e": {"Si49": 0.37, "mean of all atoms": 0.04}, "gap_eV": {"r²SCAN+rVV10": 1.5, "HSE06-D3(BJ)": 1.95}, "band_edges_from_the_vacuum_eV": {"r²SCAN+rVV10": {"highest_filled": -6.22, "lowest_empty": -4.71}, "HSE06-D3(BJ)": {"highest_filled": -6.55, "lowest_empty": -4.6}}, "dipole_e_Å": -0.66}, {"state": "the arriving gas", "is": "a molecule of Cl₂", "lengths_Å": {"Cl81–Cl82": 1.99}, "bonded_neighbours_Å": {"Cl81": "Cl82 1.99", "Cl82": "Cl81 1.99"}, "loewdin_charges_e": {"Cl81": 0.05, "Cl82": 0.05, "mean of all atoms": 0.05}, "homo_lumo_gap_eV": {"r²SCAN+rVV10": 3.47, "HSE06-D3(BJ)": 4.75}}, {"state": "the path's start", "is": "a minimum", "energy_eV": -0.18, "lengths_Å": {"Cl81–Cl82": 1.99, "Si49–Cl81": 4.84}, "bonded_neighbours_Å": {"Si49": "Cl73 2.06, Si41 2.35, Si48 2.36, Si52 2.42", "Cl81": "Cl82 1.99", "Cl82": "Cl81 1.99"}, "loewdin_charges_e": {"Si49": 0.37, "Cl81": 0.05, "Cl82": 0.04, "mean of all atoms": 0.04}, "gap_eV": {"r²SCAN+rVV10": 1.5, "HSE06-D3(BJ)": 1.95}, "dipole_e_Å": -0.68}, {"state": "the saddle", "is": "a saddle", "energy_eV": 0.46, "lengths_Å": {"Cl81–Cl82": 2.1, "Si49–Cl81": 2.76}, "imaginary_wavenumber_per_cm": 85, "bonded_neighbours_Å": {"Si49": "Cl73 2.07, Si48 2.36, Si41 2.37, Si52 2.64", "Cl81": "Cl82 2.10", "Cl82": "Cl81 2.10"}, "loewdin_charges_e": {"Si49": 0.39, "Cl81": 0.04, "Cl82": -0.06, "mean of all atoms": 0.04}, "gap_eV": {"r²SCAN+rVV10": 1.2, "HSE06-D3(BJ)": 1.73}, "dipole_e_Å": -0.73}, {"state": "the path's end", "is": "a minimum", "energy_eV": -0.27, "lengths_Å": {"Cl81–Cl82": 2.62, "Si49–Cl81": 2.2}, "bonded_neighbours_Å": {"Si49": "Cl73 2.01, Cl81 2.20, Si48 2.33, Si41 2.33", "Cl81": "Si49 2.20, Si52 2.27", "Cl82": "none"}, "loewdin_charges_e": {"Si49": 0.6, "Cl81": 0.12, "Cl82": -0.56, "mean of all atoms": 0.04}, "gap_eV": {"r²SCAN+rVV10": 0.83, "HSE06-D3(BJ)": 1.23}, "dipole_e_Å": -1.43, "other_bonds_since_the_reactants": "Si52–Cl81 formed, and Si49–Si52 parted"}]}, "structures": {"about": "Positions in Å of the reacting groups and the atoms that hold them, with the vacuum along +z. The minima and saddles are r²SCAN+rVV10's. The slab is periodic in its plane, so two bonded atoms may be printed a cell apart.", "the path's start": "Si41 4.14 6.73 13.72; Si48 1.42 4.01 13.73; Si49 3.22 4.94 14.93; Si52 4.93 3.22 14.93; Cl73 2.73 5.44 16.87; Cl81 2.81 2.77 19.24; Cl82 1.52 1.57 20.17", "the saddle": "Si41 4.18 6.70 13.68; Si48 1.42 4.00 13.76; Si49 3.16 5.03 14.99; Si52 5.03 3.16 14.99; Cl73 2.41 6.24 16.49; Cl81 3.21 3.21 17.06; Cl82 2.62 2.62 18.99", "the path's end": "Si41 4.19 6.76 13.67; Si48 1.39 3.97 13.67; Si49 2.83 5.33 14.90; Si52 5.23 2.93 14.92; Cl73 1.71 6.48 16.11; Cl81 3.96 4.14 16.36; Cl82 2.98 4.97 18.64"}, "notes_on_the_results": {"doubts": ["By the path's end, Si49–Si52 parted too. The search didn't ask for that, and the energies include it."]}, "run_times": ["search for the step's paths with the learned potential PET-MAD and D3(BJ), 2 runs (82 atoms): 1,086 to 2,136 s each on 16 vCPUs (AMD EPYC).", "starts for a second search with the learned potential PET-MAD and D3(BJ), 2 runs (82 atoms): 158 to 219 s each on 8 vCPUs (AMD EPYC, Intel Xeon).", "searches for saddles and their ends with a learned potential, and not DFT, 2 runs (82 atoms): 143 to 199 s each on one shared H100.", "r²SCAN+rVV10 relaxation, with the learned potential PET-MAD choosing the steps, 10 runs (80 to 82 atoms): 25 to 520 s each on 16 vCPUs (AMD EPYC, Intel Xeon).", "r²SCAN+rVV10 single point, with a search for lower electronic states, 13 runs (80 to 82 atoms): 42 to 177 s each on 16 vCPUs (AMD EPYC, Intel Xeon).", "r²SCAN+rVV10 relaxation of a molecule in the DFT code, with the learned potential PET-MAD choosing the steps (2 atoms): 10 s on 8 vCPUs (AMD EPYC).", "r²SCAN+rVV10 single point of a molecule in the DFT code, with a search for lower electronic states (2 atoms): 13 s on 8 vCPUs (AMD EPYC).", "r²SCAN+rVV10 search for saddles and their ends in the DFT code, with the learned potential PET-MAD choosing the steps, 2 runs (82 atoms): 780 to 4,674 s each on 16 vCPUs (AMD EPYC).", "search for the lowest product with the learned potential PET-MAD and D3(BJ) (82 atoms): 187 s on 16 vCPUs (AMD EPYC).", "rev-vdW-DF2 single point of a molecule in the DFT code, with a search for lower electronic states (2 atoms): 9 s on 8 vCPUs (AMD EPYC).", "RPBE single point of a molecule in the DFT code, with a search for lower electronic states (2 atoms): 5 s on 8 vCPUs (AMD EPYC).", "HSE06-D3(BJ) single point of a molecule in the DFT code, with a search for lower electronic states (2 atoms): 9 s on 8 vCPUs (AMD EPYC).", "ωB97M-V single point of a molecule in the DFT code, with a search for lower electronic states (2 atoms): 19 s on 8 vCPUs (AMD EPYC).", "rev-vdW-DF2 single point, with a search for lower electronic states, 4 runs (80 to 82 atoms): 32 to 61 s each on 16 vCPUs (AMD EPYC).", "RPBE single point, with a search for lower electronic states, 4 runs (80 to 82 atoms): 25 to 50 s each on 16 vCPUs (AMD EPYC).", "HSE06-D3(BJ) single point, with a search for lower electronic states (80 atoms): 20 s on one H100.", "ωB97M-V single point, with a search for lower electronic states, 3 runs (80 to 82 atoms): 32 to 41 s each on one H200.", "HSE06-D3(BJ) single point, with a search for lower electronic states, 3 runs (80 to 82 atoms): 15 to 26 s each on one H200.", "r²SCAN+rVV10 force constants by finite differences in the DFT code, 7 runs (80 to 82 atoms): 196 to 524 s each on 16 vCPUs (AMD EPYC).", "r²SCAN+rVV10 force constants by finite differences in the DFT code (2 atoms): 23 s on 8 vCPUs (AMD EPYC).", "rev-vdW-DF2 single points on 3 structures in the DFT code, with a search for lower electronic states (82 atoms): 132 s on 16 vCPUs (AMD EPYC).", "RPBE single points on 3 structures in the DFT code, with a search for lower electronic states (82 atoms): 120 s on 16 vCPUs (AMD EPYC).", "HSE06-D3(BJ) single points on 3 structures in the DFT code, with a search for lower electronic states (82 atoms): 41 s on one H200.", "single points of a molecule or a capped cluster in HSE06-D3(BJ), ωB97M-V, r²SCAN+rVV10, in a triple-zeta basis, in the DFT code, 5 runs (2 to 25 atoms): 3 to 58 s each on 8 vCPUs (AMD EPYC).", "search for open lines to the bond with the learned potential PET-MAD and D3(BJ) (82 atoms): 406 s on 16 vCPUs (AMD EPYC).", "r²SCAN+rVV10 search for a direct attack in the DFT code, with the learned potential PET-MAD choosing the steps, 2 runs (82 atoms): 426 to 706 s each on 16 vCPUs (Intel Xeon).", "search for an intact product with the learned potential PET-MAD and D3(BJ) (82 atoms): 371 s on 16 vCPUs (AMD EPYC)."]}